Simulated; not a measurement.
{"formula": "Cu3SnS4", "space_group": "P-43m", "property": "plasma frequency and Fermi velocity", "method": {"name": "r²SCAN", "program": "The DFT code and BoltzTraP2 26.3.1", "known_error": "In our tests on 28 metals, its plasma frequencies missed the measured ones by 13% in the median and were mostly too high, most of all in the magnets Fe and FeSn, at 1.7 and 2.6 times the measured."}, "notes": ["BoltzTraP2 interpolated the bands from 140 irreducible k-points. The sums over the Fermi surface are at 300 K, without spin–orbit coupling. The plasma frequency is Drude's, unscreened. All electrons are taken to have one mean free path λ, which isn't calculated. Correlations that make electrons heavier are left out."], "structure": {"cell": {"a": 5.356}, "sites": [["Cu", "3c", 0, 0.5, 0.5], ["Sn", "1a", 0, 0, 0], ["S", "4e", 0.2627, 0.2627, 0.2627]], "relaxed_in": "r²SCAN", "starting_structure": "a calculated one, made by putting other elements into a structure from the Materials Project or the Crystallography Open Database and relaxing it with the learned potential PET-OMat"}, "values": {"plasma_frequency_eV": 2.98, "rms_fermi_velocity_1e5_m_per_s": 3.69, "resistivity_times_mean_free_path_1e-16_ohm_m2": 21.6}, "ground_state": {"method": "r²SCAN", "program": "dft", "energy_above_hull_meV_per_atom": 0, "magnetic_order": "none"}, "notes_on_the_results": {"notes": ["On their own k-mesh, these sums have 0.48 states per eV and atom at the Fermi level."]}, "run_times": {"this_property": ["r²SCAN single point with band energies, 3 runs (8 atoms, 500 k-points): from 12 s (bands at 28 k-points) to 23 s (bands at 140 k-points) on 4 vCPUs (AMD EPYC), summing to 52 s.", "r²SCAN single point with band energies, 2 runs (8 atoms, 500 k-points, bands at 320 k-points): 16 to 17 s each on 16 vCPUs (AMD EPYC).", "BoltzTraP2, band interpolation and Boltzmann transport, 3 runs (8 atoms): from 3 s (5 bands, 60 irreducible k-points) to 4 s (4 bands, 28 irreducible k-points) on 4 vCPUs (AMD EPYC), summing to 10 s.", "Together these used 13 vCPU-minutes."]}}